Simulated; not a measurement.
{"formula": "Rb2NaYbF6", "space_group": "R-3", "property": "band gap", "method": {"name": "HSE06, without phonons or spin–orbit coupling", "program": "dft", "known_error": "We have no test on such magnets, and in our tests on 44 magnetic insulators of 3d metals HSE06 missed the measured gap by 0.7 eV on average."}, "notes": ["Whether the gap is direct is judged in the zone of the magnetic cell, which is twice as large as the crystal's primitive cell and folds its bands.", "Spin–orbit coupling, which is left out, splits a partly filled f shell, and may change this gap markedly.", "The remaining notes are on the crystal's structure and ground state.", "r²SCAN binds trivalent Yb too weakly, by about 0.6 eV for each Yb atom beyond its usual error, and divalent YbCl₂ by 0.4, in our tests against measurement. It also puts Yb's filled 4f levels too high, which narrows the gap of a compound of divalent Yb or closes it.", "r²SCAN can choose the wrong magnetic order, or give one to a crystal that really has none."], "caution": "The crystal's structure or ground state is in some doubt; see the notes after the results.", "structure": {"cell": {"a": 6.221, "c": 15.1}, "sites": [["Rb", "6c", 0, 0, 0.2489], ["Na", "3a", 0, 0, 0], ["Yb", "3b", 0, 0, 0.5], ["F", "18f", 0.0089, 0.4829, 0.247]], "relaxed_in": "r²SCAN", "starting_structure": "a guess, made by putting other elements into another crystal's structure, and relaxing or resizing it with learned potentials"}, "values": {"band_gap_eV": 6.79, "gap_type": "indirect, but nearly direct", "least_direct_gap_eV": 6.8, "band_gap_with_spin_orbit_eV": null}, "ground_state": {"method": "r²SCAN", "program": "dft", "energy_above_hull_meV_per_atom": 0, "band_gap_eV": 1.21, "band_gap_with_spin_orbit_eV": 0.92, "magnetic_order": "antiferromagnetic"}, "notes_on_the_results": {"notes": ["HSE06 with spin–orbit coupling isn't set up here for magnets. The change that the coupling makes in r²SCAN would leave a gap of 6.50 eV, but what it does to this partly filled shell there needn't hold in HSE06.", "The remaining notes are on the crystal's structure and ground state.", "The crystal's relaxation began in space group I4/m with 10 atoms in the primitive cell, and didn't keep that symmetry."]}, "run_times": {"this_property": ["HSE06 single point with band energies (20 atoms, 24 k-points, bands at 6 k-points, spin-polarised): 7.2 min on 16 vCPUs (AMD EPYC)."]}}